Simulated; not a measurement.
{"material": "amorphous Si₃N₄ on monolayer MoS₂", "family": "amorphous insulators on monolayer channels", "design": {"channel": "MoS2", "host": "Si", "guest": null, "share": 0.3, "nitrogen": 1}, "what": "one periodic stack of amorphous Si₃N₄ and monolayer MoS₂, with two interfaces", "formula": "Mo12H8N88S24Si64", "method": "A stack is periodic, with one perfect trigonal prismatic sheet of 12 formula units between the two faces of a film of the insulator. The film was melted and quenched alone by the learned potential PET-MAD, with every mass set to 25 u, and four hydrogens on each face, which extra anions balance (two H₂O in an oxide). Restraints kept it within 21 Å, the anions apart, and each hydrogen on an anion near its face. That potential, with D3's dispersion, laid the sheet on the film and set the stack's height. Then r²SCAN+rVV10 relaxed its atoms for up to about eight steps at Γ, and r²SCAN at one other k-point lined up the sheet and the film's middle by the potentials at their atoms. The insulator's edges are medians over 4 cells of the glass alone, which PET-MAD quenched and r²SCAN relaxed. They are from PBE0 with 1/ε∞ of exact exchange, in one snapshot of PET-MAD's zero-point and 300 K vibrations. The sheet is cut from the 2H crystal, as r²SCAN+rVV10 relaxes that. Its edges are the free sheet's in HSE06, each moved as spin–orbit coupling moves r²SCAN's. The code is our DFT code, but for the crystal, the spin–orbit shifts and the glass's ε∞, which are VASP's.", "check_against_measurements": {"summary": "This method failed its check, against 20 barriers for holes by photoemission on MoS₂ and WS₂ of one or more layers. A change of insulator was 1.31 eV off (root mean square), where 0.5 was allowed and predicting no change gives 1.28. The values were 1.0 eV off, and the worst, one each of TiO₂ and ZnO, 2.5 eV. Three changes of channel on silica were 0.95 eV off, against 0.57. Six conduction edges by internal photoemission were from 0.4 eV too low to 1.4 eV too high. These figures are from before hydrogen was tethered to the anions in the melt. The channel's gap, which the barrier for electrons subtracts, is unchecked, as are the density, the permittivity and the bonds.", "properties": {}}, "caveats": ["The barriers rest on the dipoles of the film's faces, which the potential and the assumed amount of hydrogen set, and the standard errors leave that out. The potential feels no long-range field, and nothing keeps a film unpolarised. So a stack's barriers are for the film's middle, between faces whose own can differ by 2 eV. An insulator that is grown on a sheet may meet it quite differently, and its screening of the sheet's gap isn't included.", "A stack has a gap if r²SCAN gives it over 0.3 eV at its one k-point. The others are averaged in, and the mean is unsound if they are the majority.", "By our own rule, a cell is partly crystallised if its cations' strongest Bragg peak is over half a perfect crystal's. Glassy ones have 0.15 to 0.4 of it, and some lie between.", "The hybrid's gaps of these glasses can miss those of real films by about 2 eV either way. Silica's is 9.9 eV against a measured 8.9 (Afanas'ev and Stesmans, 2000).", "The quick quench leaves defects in some films, such as molecules of water, or silicon with under four anions."], "this_stack": {"electron_barrier_ev": 0.736, "hole_barrier_ev": 1.831, "r2scan_gap_at_one_k_point_ev": 0.958}, "mean_of_all_stacks": {"electron_barrier_ev": 1.684, "hole_barrier_ev": 0.883, "percent_with_a_gap": 62.5}, "partly_crystallised": false, "strongest_bragg_peak_of_the_cations": 0.201, "closest_pair_across_without_hydrogen": {"atoms": "S–Si", "angstrom": 2.59}, "hydrogens_on_no_anion": 0, "oxygens_with_two_or_more_hydrogens": 0, "silicons_with_under_four_anions": 6, "quench_ps": 14.1, "structure_from_learned_potential": {"lattice_angstrom": [[11.0, 0.0, 0.0], [-5.5, 9.526, 0.0], [0.0, 0.0, 25.673]], "sites_fractional": [["Mo", 0.1741, 0.6548, 0.0529], ["S", 0.8386, 0.3218, 0.9926], ["S", 0.8408, 0.3234, 0.1135], ["Mo", 0.3394, 0.9877, 0.0548], ["S", 0.0072, 0.6569, 0.9929], ["S", 0.0088, 0.6546, 0.1135], ["Mo", 0.175, 0.1555, 0.0527], ["S", 0.8394, 0.8208, 0.9933], ["S", 0.8375, 0.8232, 0.1145], ["Mo", 0.3399, 0.4884, 0.0525], ["S", 0.0067, 0.1549, 0.9919], ["S", 0.0089, 0.156, 0.1118], ["Mo", 0.5061, 0.8212, 0.0535], ["S", 0.174, 0.4894, 0.9917], ["S", 0.173, 0.4877, 0.1133], ["Mo", 0.5066, 0.3215, 0.0538], ["S", 0.1738, 0.9869, 0.9934], ["S", 0.1729, 0.99, 0.1148], ["Mo", 0.6721, 0.6546, 0.0544], ["S", 0.3415, 0.3218, 0.9921], ["S", 0.3399, 0.3228, 0.1136], ["Mo", 0.8389, 0.9884, 0.053], ["S", 0.5082, 0.6556, 0.9928], ["S", 0.5035, 0.6542, 0.1137], ["Mo", 0.6728, 0.1547, 0.0538], ["S", 0.3395, 0.8231, 0.9938], ["S", 0.3397, 0.8206, 0.1149], ["Mo", 0.8404, 0.4893, 0.0534], ["S", 0.5043, 0.1522, 0.9946], ["S", 0.5075, 0.1559, 0.115], ["Mo", 0.0064, 0.8217, 0.0546], ["S", 0.6731, 0.4895, 0.9934], ["S", 0.6733, 0.4875, 0.1144], ["Mo", 0.0069, 0.3226, 0.0524], ["S", 0.6723, 0.9885, 0.9929], ["S", 0.6738, 0.9886, 0.1139], ["Si", 0.475, 0.9418, 0.5774], ["N", 0.5745, 0.2838, 0.886], ["Si", 0.7573, 0.8402, 0.7252], ["Si", 0.1914, 0.0701, 0.5076], ["Si", 0.6188, 0.8743, 0.5065], ["N", 0.7001, 0.9245, 0.3821], ["Si", 0.1406, 0.3061, 0.3679], ["N", 0.3783, 0.0117, 0.2819], ["Si", 0.4853, 0.1007, 0.4787], ["Si", 0.6805, 0.2958, 0.4085], ["N", 0.5936, 0.9388, 0.2389], ["Si", 0.383, 0.5442, 0.518], ["Si", 0.4725, 0.15, 0.6076], ["N", 0.8812, 0.6775, 0.2054], ["N", 0.4735, 0.4678, 0.5348], ["Si", 0.77, 0.5842, 0.7492], ["N", 0.9592, 0.2124, 0.4996], ["N", 0.6601, 0.657, 0.7386], ["Si", 0.5059, 0.5663, 0.699], ["Si", 0.4998, 0.8575, 0.8833], ["N", 0.8409, 0.1248, 0.6511], ["N", 0.6749, 0.9228, 0.7532], ["N", 0.6495, 0.2046, 0.6159], ["N", 0.7509, 0.5559, 0.4872], ["Si", 0.1316, 0.5895, 0.2872], ["N", 0.3491, 0.3701, 0.2506], ["N", 0.0669, 0.3514, 0.5994], ["Si", 0.0275, 0.2359, 0.6528], ["N", 0.1944, 0.2091, 0.7828], ["N", 0.3197, 0.8208, 0.5457], ["N", 0.7628, 0.8377, 0.6566], ["N", 0.4699, 0.4082, 0.4307], ["N", 0.8801, 0.1776, 0.2206], ["N", 0.9567, 0.4706, 0.2684], ["Si", 0.9965, 0.4645, 0.6033], ["N", 0.3346, 0.1131, 0.4688], ["N", 0.925, 0.4056, 0.7787], ["N", 0.9183, 0.005, 0.5723], ["N", 0.4865, 0.9328, 0.3481], ["Si", 0.1968, 0.8315, 0.584], ["Si", 0.7682, 0.6814, 0.6392], ["Si", 0.0294, 0.0559, 0.7907], ["N", 0.1257, 0.623, 0.8436], ["N", 0.3615, 0.9649, 0.6264], ["Si", 0.4986, 0.8349, 0.742], ["N", 0.5654, 0.5193, 0.3248], ["Si", 0.5417, 0.104, 0.7576], ["N", 0.9162, 0.1054, 0.8149], ["N", 0.7921, 0.2266, 0.4096], ["N", 0.8733, 0.4335, 0.5555], ["N", 0.9368, 0.9146, 0.3713], ["Si", 0.3052, 0.2349, 0.6742], ["N", 0.3604, 0.3937, 0.7077], ["N", 0.112, 0.6001, 0.7242], ["Si", 0.7711, 0.733, 0.2234], ["Si", 0.9287, 0.6186, 0.2561], ["Si", 0.7325, 0.0168, 0.8148], ["N", 0.4531, 0.9568, 0.7202], ["Si", 0.9219, 0.0353, 0.5053], ["Si", 0.3564, 0.7763, 0.4867], ["N", 0.2164, 0.4747, 0.5159], ["N", 0.2145, 0.1918, 0.3856], ["Si", 0.767, 0.0217, 0.2533], ["N", 0.4366, 0.1314, 0.8009], ["Si", 0.9305, 0.2894, 0.2735], ["N", 0.8407, 0.6904, 0.5823], ["Si", 0.6956, 0.2842, 0.5522], ["Si", 0.7822, 0.9697, 0.6153], ["N", 0.4573, 0.9812, 0.8928], ["N", 0.4922, 0.1779, 0.3867], ["N", 0.2558, 0.568, 0.2573], ["N", 0.1341, 0.9709, 0.8021], ["Si", 0.2552, 0.4232, 0.2826], ["N", 0.4304, 0.6783, 0.7025], ["N", 0.6277, 0.2745, 0.4753], ["Si", 0.4961, 0.953, 0.2814], ["N", 0.6596, 0.9074, 0.8629], ["Si", 0.3117, 0.9592, 0.6934], ["Si", 0.7839, 0.8454, 0.4101], ["Si", 0.836, 0.6099, 0.4309], ["N", 0.0046, 0.7075, 0.4297], ["N", 0.6292, 0.9314, 0.5721], ["Si", 0.1126, 0.3134, 0.5385], ["Si", 0.0551, 0.0572, 0.4046], ["Si", 0.9269, 0.8694, 0.3066], ["N", 0.6651, 0.1441, 0.8114], ["N", 0.5113, 0.9402, 0.4638], ["N", 0.0927, 0.6641, 0.6157], ["N", 0.9097, 0.3982, 0.6637], ["N", 0.0843, 0.3177, 0.3035], ["Si", 0.0167, 0.583, 0.7929], ["Si", 0.2015, 0.9044, 0.2945], ["N", 0.9375, 0.6796, 0.7828], ["N", 0.4483, 0.6708, 0.3953], ["N", 0.3816, 0.6872, 0.8912], ["Si", 0.224, 0.3571, 0.7524], ["Si", 0.5241, 0.1261, 0.8582], ["N", 0.1352, 0.8452, 0.7022], ["N", 0.9697, 0.155, 0.3948], ["N", 0.3233, 0.1152, 0.7115], ["Si", 0.2908, 0.6347, 0.8374], ["N", 0.0925, 0.9651, 0.2812], ["Si", 0.5267, 0.85, 0.3941], ["N", 0.0812, 0.3219, 0.7118], ["Si", 0.0345, 0.8467, 0.7577], ["Si", 0.2841, 0.1148, 0.7791], ["N", 0.3028, 0.4558, 0.3512], ["N", 0.821, 0.8898, 0.2601], ["Si", 0.0025, 0.4174, 0.7199], ["Si", 0.5084, 0.4983, 0.2602], ["Si", 0.2822, 0.6269, 0.7419], ["Si", 0.0346, 0.6778, 0.678], ["N", 0.681, 0.2202, 0.7204], ["Si", 0.3712, 0.2305, 0.4148], ["N", 0.686, 0.4311, 0.7794], ["N", 0.4126, 0.2612, 0.6211], ["Si", 0.0915, 0.0658, 0.5916], ["N", 0.116, 0.4091, 0.4147], ["N", 0.1561, 0.9598, 0.5642], ["Si", 0.143, 0.7396, 0.3964], ["N", 0.1628, 0.6291, 0.3504], ["Si", 0.7627, 0.2282, 0.6643], ["N", 0.7694, 0.902, 0.4775], ["N", 0.0451, 0.0134, 0.4693], ["N", 0.7971, 0.1399, 0.307], ["Si", 0.7473, 0.3224, 0.7765], ["N", 0.3667, 0.7593, 0.7868], ["Si", 0.2513, 0.5768, 0.3929], ["N", 0.1274, 0.7377, 0.2611], ["Si", 0.8024, 0.1036, 0.3696], ["N", 0.2468, 0.4972, 0.7874], ["N", 0.7553, 0.4626, 0.3856], ["N", 0.859, 0.6355, 0.6865], ["N", 0.5033, 0.0989, 0.5456], ["N", 0.8691, 0.6823, 0.3081], ["N", 0.2215, 0.9035, 0.3623], ["N", 0.4701, 0.7141, 0.5033], ["N", 0.6038, 0.6223, 0.22], ["N", 0.5826, 0.5538, 0.6411], ["Si", 0.398, 0.0221, 0.3528], ["N", 0.6323, 0.3973, 0.5594], ["N", 0.179, 0.1964, 0.5448], ["Si", 0.7289, 0.5782, 0.3478], ["N", 0.2534, 0.7101, 0.4363], ["N", 0.1282, 0.1527, 0.6502], ["N", 0.926, 0.9175, 0.7482], ["Si", 0.8056, 0.5521, 0.549], ["N", 0.7255, 0.6731, 0.402], ["Si", 0.9609, 0.2775, 0.4382], ["Si", 0.5189, 0.4278, 0.5945], ["Si", 0.4706, 0.526, 0.3789], ["Si", 0.5764, 0.4304, 0.4907], ["H", 0.9198, 0.1943, 0.1843], ["H", 0.3188, 0.6251, 0.2276], ["H", 0.1554, 0.7564, 0.2226], ["H", 0.1017, 0.0184, 0.248], ["H", 0.6349, 0.3171, 0.918], ["H", 0.961, 0.1984, 0.8341], ["H", 0.1367, 0.7042, 0.866], ["H", 0.5955, 0.3642, 0.8614]]}, "structure_after_r2scan": {"lattice_angstrom": [[11.0, 0.0, 0.0], [-5.5, 9.526, 0.0], [0.0, 0.0, 25.673]], "sites_fractional": [["Mo", 0.0932, 0.586, 0.0523], ["S", 0.7593, 0.253, 0.9914], ["S", 0.7584, 0.2513, 0.1129], ["Mo", 0.2603, 0.9205, 0.0536], ["S", 0.9257, 0.5868, 0.9921], ["S", 0.9283, 0.5846, 0.1131], ["Mo", 0.094, 0.0862, 0.0526], ["S", 0.7581, 0.7499, 0.9937], ["S", 0.7648, 0.7621, 0.1153], ["Mo", 0.2601, 0.4194, 0.0541], ["S", 0.9274, 0.0863, 0.9909], ["S", 0.9261, 0.085, 0.1117], ["Mo", 0.4252, 0.7514, 0.0531], ["S", 0.0952, 0.4198, 0.9918], ["S", 0.0914, 0.4192, 0.1137], ["Mo", 0.4264, 0.2536, 0.0553], ["S", 0.0932, 0.9184, 0.9923], ["S", 0.0948, 0.9213, 0.1146], ["Mo", 0.5928, 0.5882, 0.057], ["S", 0.2624, 0.2543, 0.9929], ["S", 0.2574, 0.2515, 0.1152], ["Mo", 0.759, 0.9203, 0.0517], ["S", 0.4283, 0.5848, 0.9941], ["S", 0.423, 0.5863, 0.116], ["Mo", 0.5912, 0.0856, 0.0518], ["S", 0.2602, 0.7542, 0.9921], ["S", 0.2588, 0.7522, 0.1143], ["Mo", 0.7598, 0.4199, 0.0533], ["S", 0.424, 0.0888, 0.993], ["S", 0.4279, 0.0854, 0.1147], ["Mo", 0.928, 0.7535, 0.0541], ["S", 0.5913, 0.4243, 0.9956], ["S", 0.5951, 0.4199, 0.1164], ["Mo", 0.9262, 0.2527, 0.0521], ["S", 0.5892, 0.9159, 0.9909], ["S", 0.5927, 0.9202, 0.1125], ["Si", 0.4937, 0.9576, 0.5775], ["N", 0.5823, 0.2873, 0.8878], ["Si", 0.7768, 0.8546, 0.7259], ["Si", 0.2084, 0.0846, 0.5069], ["Si", 0.6373, 0.8917, 0.5062], ["N", 0.7164, 0.9408, 0.3815], ["Si", 0.157, 0.3219, 0.368], ["N", 0.3941, 0.0283, 0.281], ["Si", 0.5033, 0.116, 0.4793], ["Si", 0.6952, 0.311, 0.4072], ["N", 0.613, 0.9604, 0.2374], ["Si", 0.402, 0.561, 0.5177], ["Si", 0.492, 0.1663, 0.6086], ["N", 0.8897, 0.6891, 0.2062], ["N", 0.4928, 0.4845, 0.5344], ["Si", 0.7902, 0.5982, 0.7499], ["N", 0.9772, 0.2286, 0.4996], ["N", 0.6803, 0.6708, 0.7383], ["Si", 0.5258, 0.5815, 0.699], ["Si", 0.5286, 0.8733, 0.8891], ["N", 0.8595, 0.14, 0.6514], ["N", 0.6944, 0.9354, 0.7554], ["N", 0.6685, 0.221, 0.6175], ["N", 0.769, 0.5708, 0.4869], ["Si", 0.1471, 0.6056, 0.2866], ["N", 0.3638, 0.3843, 0.2512], ["N", 0.0861, 0.3667, 0.5997], ["Si", 0.0461, 0.2512, 0.6533], ["N", 0.2153, 0.2244, 0.7823], ["N", 0.3384, 0.8381, 0.5454], ["N", 0.7817, 0.8527, 0.657], ["N", 0.4868, 0.4233, 0.4308], ["N", 0.902, 0.1973, 0.2206], ["N", 0.9718, 0.4868, 0.2685], ["Si", 0.0166, 0.4803, 0.6042], ["N", 0.3523, 0.1274, 0.4683], ["N", 0.9469, 0.4218, 0.7807], ["N", 0.9363, 0.0216, 0.5722], ["N", 0.5026, 0.949, 0.3469], ["Si", 0.2159, 0.8475, 0.5847], ["Si", 0.7881, 0.6964, 0.6396], ["Si", 0.0502, 0.0713, 0.7906], ["N", 0.1502, 0.6411, 0.8447], ["N", 0.3797, 0.9798, 0.6263], ["Si", 0.5193, 0.851, 0.7419], ["N", 0.5828, 0.5373, 0.3239], ["Si", 0.5645, 0.1192, 0.7581], ["N", 0.9381, 0.1207, 0.8151], ["N", 0.8085, 0.2435, 0.4092], ["N", 0.8912, 0.4477, 0.5566], ["N", 0.9511, 0.9317, 0.3691], ["Si", 0.3234, 0.2497, 0.6744], ["N", 0.3792, 0.4091, 0.7072], ["N", 0.1317, 0.6145, 0.7247], ["Si", 0.7792, 0.7493, 0.2156], ["Si", 0.9425, 0.6353, 0.2563], ["Si", 0.7536, 0.0307, 0.8173], ["N", 0.4776, 0.975, 0.7187], ["Si", 0.9405, 0.0518, 0.5051], ["Si", 0.3747, 0.7937, 0.4861], ["N", 0.2357, 0.4906, 0.5157], ["N", 0.2309, 0.2078, 0.3857], ["Si", 0.7855, 0.0394, 0.2519], ["N", 0.4556, 0.1423, 0.8007], ["Si", 0.947, 0.3072, 0.2736], ["N", 0.8624, 0.7056, 0.5829], ["Si", 0.7144, 0.3002, 0.5542], ["Si", 0.8013, 0.9849, 0.6157], ["N", 0.4705, 0.9869, 0.8925], ["N", 0.5077, 0.1947, 0.3846], ["N", 0.2745, 0.5865, 0.2578], ["N", 0.1541, 0.9869, 0.802], ["Si", 0.2708, 0.439, 0.2829], ["N", 0.4509, 0.6938, 0.7023], ["N", 0.6418, 0.291, 0.474], ["Si", 0.5139, 0.9715, 0.2798], ["N", 0.6902, 0.9309, 0.8681], ["Si", 0.3325, 0.9747, 0.694], ["Si", 0.8007, 0.862, 0.4092], ["Si", 0.8524, 0.6251, 0.4304], ["N", 0.0207, 0.7211, 0.4292], ["N", 0.6477, 0.9475, 0.572], ["Si", 0.1304, 0.329, 0.5386], ["Si", 0.0709, 0.0713, 0.4034], ["Si", 0.94, 0.884, 0.3037], ["N", 0.6838, 0.1567, 0.8129], ["N", 0.5298, 0.9589, 0.4642], ["N", 0.1134, 0.6792, 0.6165], ["N", 0.9306, 0.4139, 0.6646], ["N", 0.1003, 0.3352, 0.3042], ["Si", 0.0382, 0.5993, 0.7949], ["Si", 0.2165, 0.9216, 0.2929], ["N", 0.958, 0.6943, 0.7833], ["N", 0.4652, 0.6868, 0.3949], ["N", 0.4141, 0.7004, 0.8896], ["Si", 0.2444, 0.3733, 0.7528], ["Si", 0.5391, 0.1331, 0.8589], ["N", 0.1558, 0.8595, 0.7028], ["N", 0.9858, 0.1709, 0.3949], ["N", 0.3431, 0.1306, 0.7114], ["Si", 0.3169, 0.656, 0.8376], ["N", 0.1074, 0.982, 0.2797], ["Si", 0.5432, 0.8661, 0.3928], ["N", 0.1009, 0.3373, 0.7122], ["Si", 0.0543, 0.8612, 0.7582], ["Si", 0.305, 0.1299, 0.7794], ["N", 0.3198, 0.472, 0.3516], ["N", 0.8343, 0.9038, 0.2565], ["Si", 0.0221, 0.4324, 0.7215], ["Si", 0.5223, 0.5157, 0.2597], ["Si", 0.3027, 0.6426, 0.742], ["Si", 0.054, 0.6916, 0.6789], ["N", 0.705, 0.2369, 0.7221], ["Si", 0.3882, 0.2458, 0.4141], ["N", 0.7067, 0.4459, 0.7802], ["N", 0.4304, 0.2765, 0.6208], ["Si", 0.1094, 0.0813, 0.5913], ["N", 0.1338, 0.4257, 0.4153], ["N", 0.1753, 0.9758, 0.5642], ["Si", 0.1597, 0.7553, 0.3953], ["N", 0.1803, 0.6452, 0.3498], ["Si", 0.7829, 0.2443, 0.6655], ["N", 0.7876, 0.9194, 0.4768], ["N", 0.0625, 0.0294, 0.4684], ["N", 0.8146, 0.1558, 0.3064], ["Si", 0.7686, 0.3374, 0.7789], ["N", 0.3862, 0.7771, 0.7859], ["Si", 0.2688, 0.5925, 0.3923], ["N", 0.142, 0.7539, 0.2603], ["Si", 0.8184, 0.1197, 0.3691], ["N", 0.269, 0.5141, 0.7876], ["N", 0.7707, 0.4784, 0.3848], ["N", 0.8787, 0.6504, 0.6869], ["N", 0.525, 0.1169, 0.5461], ["N", 0.8903, 0.7008, 0.3095], ["N", 0.2358, 0.9191, 0.3612], ["N", 0.4884, 0.7313, 0.5025], ["N", 0.6111, 0.6383, 0.2185], ["N", 0.6025, 0.5687, 0.6411], ["Si", 0.4123, 0.0368, 0.3516], ["N", 0.6505, 0.4128, 0.5593], ["N", 0.1956, 0.2108, 0.5441], ["Si", 0.7467, 0.5959, 0.3469], ["N", 0.2729, 0.7291, 0.4353], ["N", 0.1469, 0.1676, 0.6501], ["N", 0.9463, 0.932, 0.7484], ["Si", 0.8234, 0.5669, 0.5488], ["N", 0.7418, 0.6892, 0.4018], ["Si", 0.9777, 0.2934, 0.4381], ["Si", 0.5367, 0.4436, 0.5942], ["Si", 0.4892, 0.5424, 0.3789], ["Si", 0.5943, 0.4441, 0.49], ["H", 0.9418, 0.2167, 0.1844], ["H", 0.3177, 0.6237, 0.2224], ["H", 0.1708, 0.7719, 0.2218], ["H", 0.1183, 0.0377, 0.2469], ["H", 0.6289, 0.3135, 0.9228], ["H", 0.9826, 0.208, 0.8378], ["H", 0.1597, 0.7203, 0.868], ["H", 0.6061, 0.3731, 0.8659]]}, "definitions": "The barrier for holes is the channel's valence edge less the insulator's, and that for electrons is the insulator's conduction edge less the channel's. By our own rule, the glass's valence edge passes over one filled level for every 20 anions, which in oxides usually puts it 0.2 to 0.7 eV under the highest, and with nitrogen can put it further. Its conduction edge passes over up to as many empty levels that are spread over fewer than ten atoms.", "run_times": ["r²SCAN and HSE06 on the channel in our DFT code, 2 runs (3 to 12 atoms): 8 to 30 s each on 16 vCPUs (AMD EPYC, Intel Xeon).", "melt, quench and vibrations of the glass with PET-MAD, 6 runs (133 atoms): 1,193 to 2,616 s each on 4 vCPUs (AMD EPYC, Intel Xeon).", "r²SCAN relaxation of the glass in our DFT code, 4 runs (133 atoms): 79 to 290 s each on 16 vCPUs (AMD EPYC, Intel Xeon).", "levels of the glass in our DFT code, once with HSE06 and twice with dielectric-dependent PBE0, 4 runs (133 atoms): 159 to 554 s each on 16 vCPUs (AMD EPYC).", "r²SCAN relaxation of the glass in our DFT code, with no result, 2 runs: 426 to 489 s each on 16 vCPUs (AMD EPYC, Intel Xeon).", "melt and quench of the film with PET-MAD, 16 runs (160 atoms): 2,621 to 3,256 s each on 4 vCPUs (AMD EPYC).", "relaxation of the sheet on the film with PET-MAD and D3, 16 runs (196 atoms): 374 to 828 s each on 4 vCPUs (AMD EPYC, Intel Xeon).", "r²SCAN+rVV10 relaxation of the stack in our DFT code, 16 runs (196 atoms): 67 to 146 s each on 16 vCPUs (AMD EPYC)."]}